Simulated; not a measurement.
{"formula": "Hf2Co5ZnB2", "space_group": "P4/mbm", "property": "magnetocrystalline anisotropy and orbital moments", "method": {"name": "r²SCAN with spin–orbit coupling, in the projected form, by second variation, summed by tetrahedra, without the spins' canting", "program": "dft", "known_error": "On 20 ferromagnetic metals in our tests, given their measured structures and orders, it had the measured easy direction for 16 and the anisotropy constant within a factor of two for 10, but another order can reverse its sign. r²SCAN has no unique form for spins that can tilt. On 60 random magnets with small cells, in the DFT code but with smearing, older PAW data and coarser k-meshes, the spin–orbit part in its multicollinear form, which we trust less, differed from the projected form's by a median of 21%, and had the other sign for 6."}, "notes": ["With so heavy an element, second variation can be a third off a self-consistent result.", "The anisotropy is for 0 K, and includes the dipolar energy. We haven't tested the orbital moments against measurements."], "caution": "The crystal's structure or ground state is in some doubt; see the notes after the results.", "structure": {"cell": {"a": 8.634, "c": 3.023}, "sites": [["Hf", "4g", 0.1772, 0.6772, 0], ["Co", "2c", 0, 0.5, 0.5], ["Co", "8j", 0.0684, 0.224, 0.5], ["Zn", "2a", 0, 0, 0], ["B", "4g", 0.3812, 0.8812, 0]], "relaxed_in": "r²SCAN", "starting_structure": "a calculated one from the Alexandria database"}, "values": {"anisotropy_constant_MJ_per_m3": 0.33, "anisotropy_energy_meV_per_magnetic_atom": 0.058, "easy_axis": "c", "direction_is_clear_of_the_k_point_error": true, "orbital_moments_μB": {"spins along c": {"Co2": 0.033}, "spins along a": {"Co2": 0.034}}}, "ground_state": {"method": "r²SCAN", "program": "dft", "energy_above_hull_meV_per_atom": 0, "magnetic_order": "antiferromagnetic"}, "notes_on_the_results": {"notes": ["In the calculated order, spins are opposed in all of the Co2–Co2 pairs at 2.54 Å and in all at 2.86 Å. An element's sites are numbered as they come in the structure. The real crystal's pattern can be another.", "Spin–orbit coupling is added to the collinear state by second variation. In r²SCAN the spin moments within atomic spheres are Co2 ±0.66 μB.", "The easy axis is c. Spins at right angles to it, along a, cost 0.058 meV per magnetic atom more, so K = 0.332 MJ/m³, to within about 0.019 from the k-points and how they are summed.", "In meV per magnetic atom, the energy along a less that along c is made of +0.059 from spin–orbit coupling in second variation with smearing, −0.003 from removing the smearing and +0.003 from the dipolar fields between the atoms (without a sample's shape). Half the change in each element's spin–orbit energy is Hf +0.022, Co +0.037, Zn −0.004, B +0.000. That splits what two elements cause together equally between them, and would add up to the first part if second order were exact.", "Orbital moments are means over a site's atoms, projected on orthogonalised (Löwdin) atomic orbitals, in second variation, and positive where parallel to the atom's spin.", "The dipolar part is summed over the spin density of the run without spin–orbit coupling. It leaves out each atom's field on itself, taking an atom to be all the points that lie nearest to it.", "In its projected form, r²SCAN sees the spin density only along the direction that is being tested, so a tilt of the spins away from that direction has no exchange field. Symmetry lets the spins cant when they lie along some of these directions. The projected form leaves out the energy of that canting, which can exceed the whole anisotropy, and reverse its sign.", "The finest k-mesh has 1,296 points. The directions' energies are summed on it by tetrahedra, which have no smearing but converge more slowly with the k-mesh. The density, the spin and orbital moments and the elements' shares have a Gaussian smearing of 0.1 eV. The PAW data and the cutoff, of 561 eV, are the defaults of the DFT code.", "The remaining notes are on the crystal's structure and ground state.", "DFT often gives a metal weak moments that the real one lacks, so this one's may not be real."]}, "run_times": {"this_property": ["r²SCAN single point (20 atoms, 162 k-points, spin-polarised): 44 s on 8 vCPUs (Intel Xeon).", "NumPy and SciPy, dipolar sum over the spin density: 7 s on 8 vCPUs (Intel Xeon).", "r²SCAN single point with force-theorem magnetic anisotropy, continued from the converged state (20 atoms, 162 k-points, 1,296-point k-mesh for the non-self-consistent bands, spin-polarised): 7.1 min on 8 vCPUs (Intel Xeon).", "Together these used 63 vCPU-minutes."]}}